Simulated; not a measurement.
{"formula": "BaSc2Te4", "space_group": "Pnma", "property": "point defect", "of": {"defect": "Ba on Sc's site", "site": ["Sc", "4c", 0.0561, 0.25, 0.3904]}, "method": {"name": "r²SCAN+rVV10 supercell at one k-point, searched from several starting structures in PBEsol, corrected for its size, and set against HSE06's band edges", "program": "VASP 6.6.1, with our DFT code for the band edges and the permittivity, and pydefect 0.10.1 for the correction"}, "notes": ["Only the nearest neighbours are listed, so longer bonds may be left out.", "The remaining notes are on the crystal's structure and ground state.", "Without spin–orbit coupling, a narrow gap in r²SCAN+rVV10 of a compound of Sb, Te, Hg or Tl can be too wide as well as too narrow.", "With spin–orbit coupling a gap in r²SCAN+rVV10 is usually too narrow, so it needn't be nearer the real one than the gap without."], "caution": "Some of these results are doubtful; see the notes after them.", "values": {"host_band_gap_eV": 1.04, "stable_charges": [0, -1], "transition_levels": [{"charges": "0/-1", "above_valence_band_eV": 0.02, "below_conduction_band_eV": 1.02, "kind": "shallow acceptor"}], "formation_energy_with_fermi_level_at_valence_band_top_eV": {"0": 1.73, "-1": 1.75}, "formation_energy_with_fermi_level_in_mid_gap_eV": 1.23, "growth_for_these_energies": {"favours_the_defect": "most", "chemical_potentials_from_elements_at_0_K_eV": {"Ba": -4.18, "Sc": -3.62}, "in_equilibrium_with": ["solid BaTe₂ from the Materials Project", "solid Ba₃ScTe₅ from OQMD"]}, "opposite_growth": {"chemical_potentials_from_elements_at_0_K_eV": {"Ba": -2.67, "Sc": -1.2}, "in_equilibrium_with": ["solid Sc₃Te₄ (structure by analogy)"], "adds_to_formation_energy_eV": 0.92}}, "structure": {"cell": {"a": 13.349, "b": 4.284, "c": 15.595}, "sites": [["Ba", "4c", 0.2374, 0.25, 0.1718], ["Sc", "4c", 0.0561, 0.25, 0.3904], ["Sc", "4c", 0.0804, 0.25, 0.9035], ["Te", "4c", 0.0882, 0.25, 0.5738], ["Te", "4c", 0.297, 0.25, 0.8502], ["Te", "4c", 0.3781, 0.25, 0.5264], ["Te", "4c", 0.4716, 0.25, 0.2845]], "relaxed_in": "r²SCAN+rVV10", "starting_structure": "a calculated one from the Materials Project"}, "ground_state": {"method": "r²SCAN+rVV10", "program": "our DFT code", "energy_above_hull_meV_per_atom": 0, "magnetic_order": "none"}, "notes_on_the_results": {"notes": ["Charges from +1 to −1 were calculated, in a supercell of 84 atoms whose images lie 12.9 Å apart. There, at one mean-value k-point, away from Γ, VASP relaxed nine defect structures with PBEsol, and then, with r²SCAN+rVV10, the best at each charge that the defect held. A relaxation stops, often at its first step in the second functional, once it is predicted to gain under 4 meV more in the first or 8 meV in the second, and that gain is counted. One that runs out of steps may have up to 50 meV left. The size correction (after Kumagai and Oba) uses a static permittivity of 16 to 20 by axis. Of two sites it is on the one that is lowest at a charge of −1, by 0.10 eV in PBEsol. Its other charges were started only there, and on another site its levels may differ.", "Aligned by the mean electrostatic potential, HSE06's valence-band top lies 0.18 eV below r²SCAN+rVV10's, and its conduction-band bottom 0.20 eV above r²SCAN+rVV10's, whose gap is 0.65 eV with the supercell's settings. These values leave out spin–orbit coupling, which narrows the ground state's gap by 0.22 eV. Unless it is said below, a deep level stays put while those edges move, so its depth changes by that edge's shift.", "The level (0/−1) is shallow: no deeper state of its hole was found by a search that began in PBEsol, and a hydrogen-like model with a calculated band mass of 0.45 free-electron masses binds it by roughly 0.019 eV.", "At a charge of −1, it has 6 Te at 3.17 to 3.39 Å, where Sc had 6 Te at 2.89 to 2.97 Å, and lies 0.5 Å off the site.", "The remaining notes are on the crystal's structure and ground state.", "The ground state's band edges weren't searched for again with spin–orbit coupling, so its gap with that may be too wide."], "on_the_method": {"known_error": "This sort of defect wasn't checked systematically, but donors' levels deeper than 0.1 eV were 0.4 eV from measured ones on average, and anion vacancies' 0.6 eV; formation energies were 0.5 eV off for Schottky and Frenkel pairs, nearly all in halides, and a like calculation of neutral oxygen vacancies was 0.8 eV off."}}, "run_times": {"this_property": ["Our DFT code, r²SCAN single point, 2 runs (28 atoms): 23 s (12 k-points) and 91 s (60 k-points) on 4 vCPUs (Intel Xeon).", "Our DFT code, r²SCAN single point with band energies (28 atoms, 24 k-points, bands at 63 k-points): 4 s on one H100 GPU.", "Our DFT code, r²SCAN single point with band energies (28 atoms, 24 k-points, bands at 4 k-points): 67 s on 4 vCPUs (Intel Xeon Platinum 8375C).", "Our DFT code, HSE06 single point with band energies (28 atoms, 10 k-points, bands at 1 k-point): 4.8 min on 32 vCPUs (AMD EPYC).", "Our DFT code, r²SCAN single point with band energies (28 atoms, 24 k-points, bands at 4 k-points): 16 s on 16 vCPUs (AMD EPYC).", "Our DFT code, r²SCAN DFPT Γ-point phonons, permittivity and Born charges with their ground state (28 atoms, 60 k-points, further k-points of its own for the field's response): 9.6 min on 16 vCPUs (AMD EPYC).", "pydefect, finite-size charge corrections, 8 runs: 2 to 3 s each on 4 vCPUs, summing to 17 s.", "Its runs, timed or not, include those on the perfect crystal, and any on an element, but not those behind its hull of competing phases."]}}